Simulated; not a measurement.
{"formula": "Ba2TaO3N", "space_group": "Cmcm", "property": "refractive index and optical absorption", "method": {"name": "r²SCAN by independent particles, moved to HSE06's gap, without excitons, local fields, phonons or spin–orbit coupling", "program": "dft", "known_error": "In our tests on 54 crystals with direct gaps over 1.2 eV, it missed the refractive index measured below the gap by 3% on average, while Abbe numbers were about a quarter too high, and absorption near the edge was often only half the measured."}, "notes": ["The onsets share the error of HSE06's gap. In our tests on 150 semiconductors to which it gave 1 to 4 eV, HSE06 missed the measured gap by 0.3 eV on average, and was up to about 1 eV too narrow in ionic ones.", "The remaining notes are on the crystal's structure and ground state.", "The gap in r²SCAN is typically 20 to 30% too narrow, by our tests."], "values": {"refractive_index_at_long_wavelengths": 2.27, "electronic_permittivity": 5.15, "refractive_index_at_589_nm": 2.44, "refractive_index_at_589_nm_by_polarisation": {"along a": 2.24, "along b": 2.36, "along c": 2.72}, "birefringence_at_long_wavelengths": 0.22, "birefringence_at_589_nm": 0.486, "abbe_number": null, "onset_of_direct_absorption_at_1_per_μm_eV": 1.98, "onset_above_band_gap_eV": 0.0, "onset_of_direct_absorption_at_10_per_μm_eV": 4.07, "direct_absorption_at_589_nm_per_μm": 4.4, "efficiency_of_an_ideal_solar_cell_0.5_μm_thick_by_direct_absorption_percent": 22.7}, "structure": {"cell": {"a": 13.396, "b": 5.854, "c": 5.817}, "sites": [["Ba", "8g", 0.1454, 0.2383, 0.25], ["Ta", "4c", 0, 0.7306, 0.25], ["O", "4a", 0, 0, 0], ["O", "8g", 0.1504, 0.7615, 0.25], ["N", "4b", 0, 0.5, 0]], "relaxed_in": "r²SCAN", "starting_structure": "a calculated one from the Open Quantum Materials Database"}, "ground_state": {"method": "r²SCAN", "program": "dft", "energy_above_hull_meV_per_atom": 0, "magnetic_order": "none"}, "notes_on_the_results": {"notes": ["Every transition is moved up by 0.59 eV, which makes the least direct gap 1.98 eV, as in HSE06. That is also its band gap.", "The transition across r²SCAN's least direct gap, at Γ, is allowed: its Kane energy 2|p|²/m is 1.45 eV, as a mean over polarisations (0.00 along a, 0.00 along b and 4.4 along c).", "Some polarisation reaches 1 per μm at 1.98 eV, and at 3.90 eV all of them do, a spread of 1.92 eV. By axis, it is first reached at 3.90 eV along a, 2.91 eV along b and 1.98 eV along c.", "Up to 9 eV, the mean ε₂, smoothed, has peaks of 0.97 at 2.2 eV, 4.5 at 4.7 eV, 5.0 at 5.5 eV and 4.4 at 6.4 eV.", "Light of 589 nm lies above the direct gap, so the index there is the real part of a complex one, which we haven't tested and which can change fast with the wavelength. The mean index doesn't rise from 656 nm to 486, where it is 2.45 and 2.35, so it has no Abbe number.", "The mean indices, the absorption, its onsets and the efficiency are from n and k averaged over the three principal polarisations, whose permittivities are the eigenvalues of the complex tensor. The electronic permittivity is the mean of those eigenvalues in the static limit, and so needn't be the mean index squared. At 589 nm the three polarisations have indices of 2.24, 2.36 and 2.72, and coefficients 4πk/λ of under 0.01, 0.02 and 13 per μm. Where the polarisations differ much, a real film or powder can be far from their mean, depending on its grains' size and orientation.", "Sunlight (AM1.5G) offers 15.1 mA/cm² above the band gap of 1.98 eV, of which a film 500 nm thick on a mirror, with no reflection at its front, absorbs 14.7. With only the radiative loss of a perfect absorber with that gap, a film's efficiency would be 22.7%."]}, "run_times": {"this_property": ["HSE06 single point with band energies (14 atoms, 90 k-points, bands at 2 k-points): 25 s on 16 vCPUs (AMD EPYC).", "r²SCAN single point with independent-particle optics, 2 runs (14 atoms, 96 k-points): 20 s (1 k-point for the optics, 50 empty bands) and 9.2 min (77 empty bands) on 4 vCPUs (AMD EPYC).", "Together these used 45 vCPU-minutes."]}}